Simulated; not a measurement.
{"formula": "Pd3AuSb", "space_group": "C2/c", "property": "relaxed structure and formation energy", "method": {"name": "r²SCAN", "program": "dft", "known_error": "On compounds other than oxides and halides in our tests, it missed measured formation enthalpies by 0.06 eV per atom and volumes by 1.6% on average. Its competing phases and elements may have used any of our builds. Put on one zero, their energies agreed within 0.13 meV per atom in nine of ten, but about one magnetic run in fifty ended in another state."}, "notes": ["A learned potential took the relaxation's first steps, and DFT finished it. No distortion of lower symmetry was looked for, except any that an order of spins or orbitals brings, so the crystal may be unstable against one.", "The values with spin–orbit coupling rest on a further run, with no atom moved. All the others leave it out.", "The hull is built from a list of measured and predicted phases of these elements, in the same method. Most of those were relaxed by a learned potential and then loosely by DFT, which in a few left the potential's cell as it was.", "In our tests the cohesive energies of 22 transition metals missed by 0.4 eV per atom on average, and a compound carries its elements' errors in proportion.", "The states at the Fermi level are averaged over about 0.1 eV.", "A label such as Pd1 counts that element's sites, in the structure's order.", "The formation energy is relative to fcc Pd (ferromagnetic in r²SCAN, unlike the real metal; the moments lower that metal by about 10 meV per Pd atom), fcc Au and rhombohedral Sb.", "Our list of phases has no other structure of this formula, so none was compared."], "structure": {"cell": {"a": 4.758, "b": 14.869, "c": 4.762, "beta": 96.9}, "sites": [["Pd", "4e", 0, 0.0523, 0.25], ["Pd", "4e", 0, 0.2493, 0.25], ["Pd", "4e", 0, 0.4463, 0.25], ["Au", "4e", 0, 0.8531, 0.25], ["Sb", "4e", 0, 0.6399, 0.25]], "relaxed_in": "r²SCAN", "before_relaxation": {"source": "a calculated one from the Alexandria database", "space_group": "C2/c", "cell": {"a": 4.808, "b": 15.067, "c": 4.811, "beta": 100.09}, "sites": [["Pd", "4e", 0, 0.0516, 0.25], ["Pd", "4e", 0, 0.2496, 0.25], ["Pd", "4e", 0, 0.4464, 0.25], ["Au", "4e", 0, 0.8532, 0.25], ["Sb", "4e", 0, 0.6408, 0.25]]}}, "values": {"formation_energy_eV_per_atom": -0.279, "energy_above_hull_meV_per_atom": 76, "cohesive_energy_eV_per_atom": 3.93, "band_gap_eV": 0.0, "states_at_fermi_level_per_eV_per_atom": 0.46, "unenhanced_sommerfeld_coefficient_mJ_per_K2_per_mol_of_atoms": 1.08, "density_g_per_cm3": 12.67, "volume_Å3_per_atom": 16.72, "magnetic_order": "none", "formation_energy_with_spin_orbit_eV_per_atom": -0.272, "band_gap_with_spin_orbit_eV": 0.0, "states_at_fermi_level_with_spin_orbit_per_eV_per_atom": 0.47, "dimensions_of_bonding": 3, "is_polar": false, "nearest_neighbours_Å": {"Pd–Sb": 2.7, "Pd–Au": 2.75}, "neighbours": {"Pd1": "2 Sb at 2.71 Å, 3 Au (2 at 2.77 and 1 at 2.96 Å) and 7 Pd at 2.84 to 3.16 Å", "Pd2": "4 Au (2 at 2.83 and 2 at 2.84 Å), 4 Sb (2 at 2.88 and 2 at 2.90 Å) and 4 Pd (2 at 2.93 and 2 at 3.16 Å)", "Pd3": "3 Sb (2 at 2.70 and 1 at 2.88 Å), 2 Au at 2.75 Å and 7 Pd at 2.85 to 3.16 Å", "Au": "9 Pd at 2.75 to 2.96 Å and 3 Sb (2 at 3.16 and 1 at 3.17 Å)", "Sb": "9 Pd at 2.70 to 2.90 Å and 3 Au (2 at 3.16 and 1 at 3.17 Å)"}, "lowest_mixture_of_other_formulas": [{"formula": "Pd8Sb3", "space_group": "R-3c", "share_of_atoms": 0.733, "formation_energy_eV_per_atom": -0.45, "structure_is_from": "the Materials Project"}, {"formula": "PdAu3", "space_group": "I4/mmm", "share_of_atoms": 0.267, "formation_energy_eV_per_atom": -0.092, "structure_is_from": "the Materials Project"}], "energy_above_that_mixture_meV_per_atom": 76}, "notes_on_the_results": {"notes": ["No lower state came from starting with parallel spins."]}, "run_times": {"relaxation_and_ground_state": ["The learned potential PET-MAD, first guess at the structure, which DFT may not use (10 atoms): 12 s on 4 vCPUs (Intel Xeon).", "r²SCAN single point, 2 runs (10 atoms): 19 s (216 k-points, light settings) and 24 s (60 k-points, spin-polarised) on 4 vCPUs (Intel Xeon).", "r²SCAN single point, 3 runs (10 atoms): from 12 s (525 k-points) to 20 s (216 k-points, spin-polarised, light settings) on 16 vCPUs, summing to 44 s.", "r²SCAN relaxation, 2 runs (10 atoms, 7 steps): 25 s (240 k-points) and 34 s (525 k-points) on 16 vCPUs (Intel Xeon).", "r²SCAN single point with band energies (10 atoms, 280 k-points, bands at 414 k-points): 36 s on 16 vCPUs (Intel Xeon).", "r²SCAN single point with density of states (10 atoms, 108 k-points, 864-point k-mesh for the density of states): 12 s on 16 vCPUs (AMD EPYC).", "r²SCAN+SOC single point with density of states (10 atoms, 108 k-points, 864-point k-mesh for the density of states): 31 s on 16 vCPUs (AMD EPYC).", "Together these used 52 vCPU-minutes."]}}